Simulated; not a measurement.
{"formula": "K3Ni2F7", "space_group": "I4/mmm", "property": "magnetic ground state among collinear orders", "method": {"name": "r²SCAN+U (U = 2.4 eV on Ni)", "program": "dft", "known_error": "On oxides and halides with a U in our tests, it told rightly whether a magnet has a net moment or is an antiferromagnet in 158 of 184, missed measured ordered moments by 0.3 μB on average, and gave an order to 10 of 11 that really have none. Its competing phases and elements may have used one too. Put on one zero, their energies agreed within 0.13 meV per atom in nine of ten, but about one magnetic run in fifty ended in another state."}, "notes": ["The moments are spins alone, and a site's is that within a sphere whose radius is about 0.4 of its atom's shortest bond.", "A label such as F2 counts that element's sites, in the structure's order.", "In our tests on five chlorides and bromides, the gap in r²SCAN with a U was up to 1.5 eV too narrow. We have tested no fluoride, whose gap may be several eV too narrow."], "caution": "Some of these results are doubtful; see the notes after them.", "values": {"magnetic_order": "antiferromagnetic", "kind_of_order_is_decided_in_this_method": true, "net_moment_μB_per_formula_unit": 0.0, "site_moments_μB": {"Ni": [1.73, -1.73], "F2": [0.03, -0.03]}, "list_of_orders": [{"order": "the ground state's order (spins opposed in all of the Ni–Ni pairs at 4.02 Å, all at 4.04 Å and half at 7.06 Å)", "energy_meV_per_magnetic_atom": -60}, {"order": "spins opposed in all of the Ni–Ni pairs at 4.02 Å, none at 4.04 Å and half at 7.06 Å", "energy_meV_per_magnetic_atom": -50}, {"order": "spins opposed in half of the Ni–Ni pairs at 4.02 Å, all at 4.04 Å and half at 7.06 Å", "energy_meV_per_magnetic_atom": -36}, {"order": "spins opposed in half of the Ni–Ni pairs at 4.02 Å, none at 4.04 Å and half at 7.06 Å", "energy_meV_per_magnetic_atom": -25}, {"order": "parallel spins", "energy_meV_per_magnetic_atom": 0}]}, "structure": {"cell": {"a": 4.015, "c": 21.018}, "sites": [["K", "2a", 0, 0, 0], ["K", "4e", 0, 0, 0.1845], ["Ni", "4e", 0, 0, 0.4038], ["F", "2b", 0, 0, 0.5], ["F", "4e", 0, 0, 0.3089], ["F", "8g", 0, 0.5, 0.095]], "relaxed_in": "r²SCAN+U (U = 2.4 eV on Ni)", "starting_structure": "a calculated one from the Materials Project"}, "ground_state": {"method": "r²SCAN+U", "program": "dft", "energy_above_hull_meV_per_atom": 0}, "notes_on_the_results": {"notes": ["By their coarse meshes of k-points, the list's energies can be several meV off.", "Spins are opposed in all of the Ni–Ni pairs at 4.02 Å and in all at 4.04 Å. The pairs that F bridges at over 140° are Ni–F–Ni at 4.02 Å (178°) and 4.04 Å (180°), all opposed.", "This is the lowest state found from nine collinear starts. The list's distances and energies, per Ni, are from rougher runs with fewer k-points, on the structure relaxed from parallel spins. With the full k-points, and relaxed only where that promised a gain, this state lies 60 meV per Ni below parallel spins. Relaxing this order promised next to no gain, so its structure is the one to which the parallel start relaxed. The list leaves out further states, from −11.6 up."]}}